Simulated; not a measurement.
{"formula": "CaAuBi2", "space_group": "P4/nmm", "property": "orbital make-up of the electronic states", "method": {"name": "r²SCAN+rVV10, with Löwdin's projections of the states", "program": "our DFT code", "known_error": "In our tests on 61 crystals, our DFT code and VASP agreed within 0.05 eV on a centre and 1 point on a share nine times in ten, but another choice of orbitals often changes a share by 10 to 60% of itself, and typically moves a centre by 0.1 eV, or by 0.3 for an early metal's d and 0.7 for a metal's p."}, "notes": ["Our DFT code projects the states on free atoms' orbitals, made orthogonal by Löwdin's method, and our own script averages over energy, so counts and shares are approximate.", "A shell's centre is the mean energy of the middle 80% of its filled states, over all its element's atoms, and its marks are the means around their 10% and 90% points. Its count includes its share of the bonds, so a formally empty shell has one too.", "Energies are from the Fermi level, and states are counted down to −12 eV, or −17 for Bi 6s and Bi 6p. A shell may have gaps between its marks, so its centre is a mean and needn't be a level. Weight in a distant band can pull a mark far out, and the centre too.", "Densities of states are of both spins, and are converged to about 5%, except beside narrow peaks and in dips. Those at the Fermi level are averaged over about 0.1 eV, so beside a steep edge they take in its tail.", "The rest of the states lies in shells that aren't named, such as most elements' outer s, or in no orbital, as between the atoms. Most metals' empty p shells aren't projected on, so their neighbours' counts and shares take in part of that weight.", "The empty d shell of Ca is projected on for the shares, and not for the counts.", "The d shell of Ca is wide enough to take in part of the neighbours' states, so its weight at the Fermi level can be too high.", "These states are calculated without spin–orbit coupling, which would split Au 5d and Bi 6p."], "structure": {"origin_choice": 2, "cell": {"a": 4.657, "c": 9.706}, "sites": [["Ca", "2c", 0.25, 0.25, 0.2289], ["Au", "2a", 0.75, 0.25, 0], ["Bi", "2b", 0.75, 0.25, 0.5], ["Bi", "2c", 0.25, 0.25, 0.8128]], "relaxed_in": "r²SCAN+rVV10", "starting_structure": "a calculated one from the Alexandria database"}, "values": {"filled_shells": {"Au 5d": {"electrons_per_atom": 9.8, "centre_eV": -4.68, "lower_mark_eV": -5.6, "upper_mark_eV": -3.3}, "Bi 6s": {"electrons_per_atom": 1.9, "centre_eV": -11.01, "lower_mark_eV": -12.2, "upper_mark_eV": -6.1}, "Bi 6p": {"electrons_per_atom": 3.7, "centre_eV": -2.69, "lower_mark_eV": -5.9, "upper_mark_eV": -0.5}}, "states_at_the_fermi_level_per_eV_per_atom": 0.44, "mean_states_per_eV_per_atom_in_ranges_from_the_fermi_level": {"−1.5 to 0 eV": 0.47, "−0.3 to 0 eV": 0.49, "0 to 0.3 eV": 0.5, "0 to 1.5 eV": 0.32}, "shares_at_the_fermi_level_percent": {"Bi 6p": 67, "Ca 3d": 16, "Au 5d": 6, "Bi 6s": 3, "the rest": 9}, "states_at_the_fermi_level_per_eV_per_atom_of_its_element": {"Ca 3d": 0.27, "Au 5d": 0.11, "Bi 6s": 0.023, "Bi 6p": 0.59}}, "ground_state": {"method": "r²SCAN+rVV10", "program": "our DFT code", "energy_above_hull_meV_per_atom": 92, "magnetic_order": "none"}, "notes_on_the_results": {"notes": ["Within 1.5 eV of the Fermi level the density of states, per eV and atom and averaged over about 0.1 eV, is highest (0.57) at the lower end of that range. Within 1.5 eV of the Fermi level it is lowest (0.13) at +1.25 eV."]}, "run_times": {"this_property": ["Our DFT code, r²SCAN+rVV10 single point with density of states, 2 runs (8 atoms, 256 k-points, 1,372-point k-mesh for the density of states): 16 to 21 s each on 16 vCPUs (Intel Xeon).", "Of these, the runs added for the analysis of the shells (methods run: r²SCAN+rVV10) used 5.6 vCPU-minutes.", "Of these, the runs added for the analysis of the Fermi level (methods run: r²SCAN+rVV10) used 4.3 vCPU-minutes.", "A calculation may also rest on runs that weren't added for it."]}}